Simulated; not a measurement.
{"formula": "PrMnSi", "space_group": "P4/nmm", "property": "electric field gradients and quadrupole couplings", "method": {"name": "r²SCAN", "program": "our DFT code", "known_error": "In our tests on 74 crystals, none a known magnet or with a U, 83 quadrupole couplings lay typically 10% from the measured ones, but small ones can be far off, and in four salts with nearly degenerate d orbitals Fe's Mössbauer splittings were mostly 1.6 to 3 times too large."}, "notes": ["The gradients are for atoms at rest. Vzz is the tensor's principal value of largest size. A coupling is the size of eQVzz/h, for the isotope's tabulated quadrupole moment Q (Stone, IAEA, INDC(NDS)-0833, 2021).", "In our tests on five metals of lanthanides with 4f in the core, each relaxed in both codes, our DFT code's and VASP's gradients at atoms other than the lanthanide and Pt differed by up to a quarter, and small ones and their asymmetries by more.", "Any hyperfine field from the 4f moments of Pr is left out.", "The remaining notes are on the crystal's structure and ground state.", "Pr is calculated as trivalent, with its 4f electrons held in the core, so their moment and levels are left out. Its PAW file is pslibrary's, regenerated with an added f projector that was set by agreement with VASP.", "r²SCAN can give a metal moments that are too large, or that the real one lacks, and can choose the wrong order.", "r²SCAN's large moments on Mn made several metals' volumes over 5% too large in our tests."], "caution": "Some of these results are doubtful; see the notes after them.", "values": {"sites": {"Pr": {"Vzz_1e21_V_per_m2": null}, "Mn": {"Vzz_1e21_V_per_m2": -0.35, "asymmetry": 0.0, "Vzz_axis": "along c", "isotope": "55Mn", "quadrupole_coupling_size_MHz": 2.8, "highest_NQR_line_MHz": 0.84}, "Si": {"Vzz_1e21_V_per_m2": 1.01, "asymmetry": 0.1}}}, "structure": {"origin_choice": 2, "cell": {"a": 4.167, "c": 7.403}, "sites": [["Pr", "2c", 0.25, 0.25, 0.3392], ["Mn", "2a", 0.75, 0.25, 0], ["Si", "2c", 0.25, 0.25, 0.7965]], "relaxed_in": "r²SCAN", "starting_structure": "a calculated one from the Materials Project"}, "ground_state": {"method": "r²SCAN", "program": "our DFT code", "energy_above_hull_meV_per_atom": 0, "magnetic_order_without_4f_moments": "ferrimagnetic"}, "notes_on_the_results": {"notes": ["In 10²¹ V/m², Vzz comes out as +3.9 (asymmetry 0.43) at Pr. That isn't given as a value, since the 4f electrons are frozen as a round shell, which leaves out their own gradient.", "By Löwdin's projections, Mn's d orbitals hold 5.57 electrons, and dxy + dx²−y² − (dxz + dyz)/2 − dz² is −0.04, with z along the axis of Vzz. These counts move charge from anions to cations, so they compare only between sites with like neighbours, and to about 0.03 electron. A positive imbalance makes Vzz more positive, but uneven p orbitals, which aren't counted, often outweigh it.", "At Si, a coarser mesh of k-points may change the gradient by up to a quarter, or by 0.04 × 10²¹ V/m² where it is small.", "The gradients are those of the magnetic state, whose order, uneven filling of the orbitals or slight distortion can give a site a gradient or an asymmetry that the structure's symmetry forbids. Where it makes a site's atoms differ, the largest is given. Vzz runs from −0.35 to +0.03 at Mn. An NQR line leaves out the hyperfine field of that order, which would split it."]}, "run_times": {"this_property": ["Our DFT code, r²SCAN single point with electric field gradients, 2 runs (12 atoms, spin-polarised): 24 s (392 k-points) and 33 s (726 k-points) on 16 vCPUs (AMD EPYC).", "Our DFT code, r²SCAN single point (12 atoms, 392 k-points, spin-polarised): 33 s on 16 vCPUs (AMD EPYC).", "Together these used 24 vCPU-minutes."]}}